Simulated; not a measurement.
{"formula": "Ag2MgGaF7", "space_group": "Imma", "property": "Seebeck coefficient against doping and temperature", "of": {"carriers": "electrons"}, "method": {"name": "Boltzmann equation at a constant relaxation time, on r²SCAN's bands with spin–orbit coupling", "program": "The DFT code and BoltzTraP2 26.3.1", "known_error": "In our only tests with gaps over 1 eV in r²SCAN, on three oxides and TiCoSb, whose gaps reach 2.2 eV, it fell short of all 14 measured coefficients, typically by a third."}, "notes": ["BoltzTraP2 interpolated the bands from 89 k-points that symmetry leaves distinct, and misses further points near the edges by about 1 meV.", "Each mass is that of one parabolic band with as many electrons and the same conductivity or Seebeck coefficient.", "The values without an axis are for grains of all orientations side by side.", "While one sign of carrier conducts, the coefficient depends on how the relaxation time changes with energy, and not on its length. The second set of values has scattering in proportion to the density of states, which in doped crystals missed measurements by more, nearly always falling short, and sometimes had the wrong sign.", "The highest power factor is sought among the dopings of 10¹⁷ to 10²¹ per cm³ that give the coefficient the carriers' own sign, and leave the Fermi level within 0.5 eV of the gap.", "Doping only moves the Fermi level in the static crystal's bands, which is crude at 10²¹ per cm³. Phonon drag and polarons are left out, and whether the crystal can be so doped or so heated isn't calculated.", "The remaining notes are on the crystal's structure and ground state.", "r²SCAN puts Cu's and Ag's filled d levels too high, so such a compound's gap is typically 1 to 2 eV too narrow, and can close."], "caution": "Some of these results are doubtful; see the notes after them.", "structure": {"cell": {"a": 7.255, "b": 10.188, "c": 7.671}, "sites": [["Ag", "4a", 0, 0, 0], ["Ag", "4c", 0.25, 0.25, 0.25], ["Mg", "4d", 0.25, 0.25, 0.75], ["Ga", "4b", 0, 0, 0.5], ["F", "4e", 0, 0.25, 0.8454], ["F", "8h", 0, 0.0919, 0.2831], ["F", "16j", 0.1882, 0.1141, 0.5744]], "relaxed_in": "r²SCAN", "starting_structure": "a calculated one from the Materials Cloud three-dimensional crystals database, as copied in the data set Massive Atomic Diversity"}, "values": {"net_doping_per_cm3": [1e+18, 1e+19, 1e+20, 1e+21], "seebeck_coefficient_microvolt_per_K": {"300 K": [-414, -222, -74, null], "600 K": [-504, -308, -132, null], "900 K": [-557, -360, -175, null]}, "seebeck_coefficient_with_scattering_by_density_of_states_microvolt_per_K": {"300 K": [-365, -179, -49, null], "600 K": [-456, -262, -95, null], "900 K": [-508, -312, -132, null]}, "seebeck_coefficient_by_axis_microvolt_per_K": {"a": {"300 K": [-414, -223, -74, null], "600 K": [-505, -309, -132, null], "900 K": [-558, -361, -176, null]}, "b": {"300 K": [-414, -222, -74, null], "600 K": [-504, -308, -132, null], "900 K": [-557, -360, -175, null]}, "c": {"300 K": [-414, -222, -73, null], "600 K": [-504, -308, -131, null], "900 K": [-556, -359, -174, null]}}, "conductivity_over_relaxation_time_1e18_per_ohm_m_s": {"300 K": [0.052, 0.51, 5.0, null], "600 K": [0.05, 0.5, 4.9, null], "900 K": [0.049, 0.49, 4.8, null]}, "conductivity_over_relaxation_time_by_axis_1e18_per_ohm_m_s": {"a": {"300 K": [0.054, 0.54, 5.2, null], "600 K": [0.053, 0.52, 5.1, null], "900 K": [0.052, 0.51, 5.1, null]}, "b": {"300 K": [0.051, 0.51, 5.0, null], "600 K": [0.05, 0.5, 4.9, null], "900 K": [0.049, 0.49, 4.8, null]}, "c": {"300 K": [0.049, 0.49, 4.8, null], "600 K": [0.048, 0.48, 4.7, null], "900 K": [0.047, 0.47, 4.6, null]}}, "fermi_level_above_the_conduction_band_bottom_eV": {"300 K": [-0.06, 0.01, 0.14, null], "600 K": [-0.17, -0.05, 0.12, null], "900 K": [-0.31, -0.12, 0.1, null]}, "conductivity_mass_in_electron_masses": {"300 K": [0.55, 0.55, 0.57, null], "600 K": [0.56, 0.56, 0.57, null], "900 K": [0.57, 0.57, 0.59, null]}, "seebeck_mass_in_electron_masses": {"300 K": [0.54, 0.54, 0.55, null], "600 K": [0.54, 0.54, 0.55, null], "900 K": [0.55, 0.55, 0.55, null]}, "highest_power_factor_over_relaxation_time_1e10_W_per_m_K2_s": {"300 K": 3.1, "600 K": 8.5, "900 K": 15}, "doping_at_that_power_factor_per_cm3": {"300 K": 4e+19, "600 K": 1e+20, "900 K": 2e+20}, "seebeck_coefficient_at_that_power_factor_microvolt_per_K": {"300 K": -128, "600 K": -134, "900 K": -135}, "gap_of_these_bands_eV": 2.15}, "ground_state": {"method": "r²SCAN", "program": "dft", "energy_above_hull_meV_per_atom": 0, "magnetic_order": "none"}, "notes_on_the_results": {"notes": ["The bands have a gap of 2.15 eV, against a gap of 2.21 eV without spin–orbit coupling.", "Within 0.3 eV of their bottom, the conduction bands have minima at Γ (one valley).", "A null Seebeck coefficient at one doping is where the Fermi level would lie over 0.5 eV beyond the gap, which wasn't calculated."]}, "run_times": {"this_property": ["r²SCAN+SOC single point with band energies, 3 runs (22 atoms, 45 k-points): from 22 s (bands at 27 k-points) to 37 s (bands at 71 k-points) on 16 vCPUs (AMD EPYC), summing to 85 s.", "BoltzTraP2, band interpolation and Boltzmann transport (22 atoms, 17 bands, 89 irreducible k-points): 6 s on 4 vCPUs (AMD EPYC).", "BoltzTraP2, band interpolation and search for valleys (22 atoms, 17 bands, 89 irreducible k-points): 3 s on 4 vCPUs (AMD EPYC).", "Together these used 23 vCPU-minutes."]}}